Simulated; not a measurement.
{"formula": "Hf3Rh4Al", "space_group": "P4/mmm", "property": "relaxed structure and formation energy", "method": {"name": "r²SCAN", "program": "dft", "known_error": "On alloys and other crystals with few anions or none in our tests, it missed measured formation enthalpies by 0.05 eV per atom and volumes by 1.5% on average. Its competing phases and elements may have used any of our builds. Put on one zero, their energies agreed within 0.13 meV per atom in nine of ten, but about one magnetic run in fifty ended in another state."}, "notes": ["DFT took every step of the relaxation. No distortion of lower symmetry was looked for, except any that an order of spins or orbitals brings, so the crystal may be unstable against one.", "The values with spin–orbit coupling rest on a further run, with no atom moved. All the others leave it out.", "The hull is built from a list of measured and predicted phases of these elements, in the same method. Most of those were relaxed by a learned potential and then loosely by DFT, which in a few left the potential's cell as it was.", "In our tests the cohesive energies of 22 transition metals missed by 0.4 eV per atom on average, and a compound carries its elements' errors in proportion.", "The states at the Fermi level are averaged over about 0.1 eV.", "A label such as Hf1 counts that element's sites, in the structure's order.", "The formation energy is relative to hcp Hf, fcc Rh and fcc Al.", "Our list of phases has no other structure of this formula, so none was compared."], "caution": "Some of these results are doubtful; see the notes after them.", "structure": {"cell": {"a": 4.605, "c": 6.17}, "sites": [["Hf", "1a", 0, 0, 0], ["Hf", "1b", 0, 0, 0.5], ["Hf", "1c", 0.5, 0.5, 0], ["Rh", "4i", 0, 0.5, 0.2519], ["Al", "1d", 0.5, 0.5, 0.5]], "relaxed_in": "r²SCAN", "before_relaxation": {"source": "a calculated one from the Alexandria database", "space_group": "P4/mmm", "cell": {"a": 4.622, "c": 6.225}, "sites": [["Hf", "1a", 0, 0, 0], ["Hf", "1b", 0, 0, 0.5], ["Hf", "1c", 0.5, 0.5, 0], ["Rh", "4i", 0, 0.5, 0.252], ["Al", "1d", 0.5, 0.5, 0.5]]}}, "values": {"formation_energy_eV_per_atom": -0.948, "energy_above_hull_meV_per_atom": 72, "cohesive_energy_eV_per_atom": 6.5, "band_gap_eV": 0.0, "states_at_fermi_level_per_eV_per_atom": 0.59, "unenhanced_sommerfeld_coefficient_mJ_per_K2_per_mol_of_atoms": 1.39, "density_g_per_cm3": 12.36, "volume_Å3_per_atom": 16.36, "magnetic_order": "none", "formation_energy_with_spin_orbit_eV_per_atom": -0.954, "band_gap_with_spin_orbit_eV": 0.0, "states_at_fermi_level_with_spin_orbit_per_eV_per_atom": 0.59, "dimensions_of_bonding": 3, "is_polar": false, "nearest_neighbours_Å": {"Hf–Rh": 2.77, "Rh–Al": 2.77}, "neighbours": {"Hf1": "8 Rh at 2.78 Å and 6 Hf (2 at 3.09 and 4 at 3.26 Å)", "Hf2": "8 Rh at 2.77 Å, 2 Hf at 3.09 Å and 4 Al at 3.26 Å", "Hf3": "8 Rh at 2.78 Å, 2 Al at 3.09 Å and 4 Hf at 3.26 Å", "Rh": "6 Hf (2 at 2.77 and 4 at 2.78 Å), 2 Al at 2.77 Å and 6 Rh (1 at 3.06, 1 at 3.11 and 4 at 3.26 Å)", "Al": "8 Rh at 2.77 Å and 6 Hf (2 at 3.09 and 4 at 3.26 Å)"}, "lowest_mixture_of_other_formulas": [{"formula": "HfRh", "space_group": "Cmcm", "share_of_atoms": 0.5, "formation_energy_eV_per_atom": -0.946, "structure_is_by_analogy": true}, {"formula": "Rh2HfAl", "space_group": "I4/mmm", "share_of_atoms": 0.5, "formation_energy_eV_per_atom": -1.094, "structure_is_from": "OQMD"}], "energy_above_that_mixture_meV_per_atom": 72, "lower_form_from_a_second_start": {"space_group": "P4/mmm", "cell": {"a": 4.291, "c": 7.039}, "sites": [["Hf", "1a", 0, 0, 0], ["Hf", "1b", 0, 0, 0.5], ["Hf", "1c", 0.5, 0.5, 0], ["Rh", "4i", 0, 0.5, 0.2643], ["Al", "1d", 0.5, 0.5, 0.5]]}}, "notes_on_the_results": {"notes": ["Started from a learned potential's guess instead, DFT relaxes the crystal into another form, with space group P4/mmm and 16.20 Å³ per atom, which is 17 meV per atom lower, and which the energy above the hull doesn't count.", "Neighbours in that form: Hf1 has 8 Rh at 2.84 Å and 6 Hf (4 at 3.03 and 2 at 3.52 Å). Hf2 has 8 Rh at 2.71 Å, 4 Al at 3.03 Å and 2 Hf at 3.52 Å. Hf3 has 8 Rh at 2.84 Å and 4 Hf at 3.03 Å [cuboctahedron]. Rh has 6 Hf (2 at 2.71 and 4 at 2.84 Å), 2 Al at 2.71 Å and 4 Rh at 3.03 Å. Al has 8 Rh at 2.71 Å and 4 Hf at 3.03 Å [distorted cuboctahedron].", "The other values and the later notes are of the crystal, and not of that form.", "No lower state came from starting with parallel or opposed spins."]}, "run_times": {"relaxation_and_ground_state": ["The learned potential PET-MAD, first guess at the structure, which DFT may not use (8 atoms): 15 s on 4 vCPUs (AMD EPYC).", "r²SCAN single point, 20 runs: from 9 s (8 atoms, 256 k-points, spin-polarised, light settings) to 34 s (16 atoms, 128 k-points, spin-polarised, light settings) on 4 vCPUs (AMD EPYC), summing to 5.7 min.", "r²SCAN single point, 2 runs (16 atoms, 128 k-points, spin-polarised, light settings): 13 to 20 s each on 16 vCPUs (AMD EPYC).", "r²SCAN relaxation, 3 runs (8 atoms): from 9 s (96 k-points, 4 steps) to 20 s (294 k-points, 6 steps) on 4 vCPUs (AMD EPYC), summing to 46 s.", "r²SCAN relaxation (8 atoms, 640 k-points, 4 steps): 10 s on 16 vCPUs (AMD EPYC).", "r²SCAN single point with band energies (8 atoms, 360 k-points, bands at 174 k-points): 15 s on 4 vCPUs (AMD EPYC).", "r²SCAN single point with density of states (8 atoms, 245 k-points, 1,960-point k-mesh for the density of states): 11 s on 4 vCPUs (AMD EPYC).", "r²SCAN+SOC single point with density of states (8 atoms, 245 k-points, 1,960-point k-mesh for the density of states): 30 s on 16 vCPUs (AMD EPYC).", "Together these used 48 vCPU-minutes."]}}